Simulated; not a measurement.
{"formula": "C6H8CdN10O4", "space_group": "C2/c", "property": "surface energy and band edges", "of": {"face": "(0 0 1)", "termination": "H, with H at 0.28 Å, C at 0.76 Å, half a plane of N at 1.24 Å, O at 1.41 Å, CNH at 1.82 Å, C at 1.95 Å, 2 N at 2.27 Å and H at 2.72 Å beneath it as cut"}, "method": {"name": "r²SCAN+rVV10 on a slab, with HSE06 for the band edges that are marked so", "program": "dft", "known_error": "In our tests on ten faces, ionisation energies were on average 0.4 eV off in HSE06 and 0.8 in r²SCAN, and up to 1.1 and 1.7 too low (MgO), and seven faces' affinities 0.3 and 0.4 eV off on average, and up to 0.9 and 1.2; the surface energy is untested."}, "notes": ["The band edges are the crystal's own, and leave out the face's states in the gap.", "Layers, chains or molecules can stay where the learned potential left them, with forces under the limit, so the outer atoms' moves are unsure.", "The cut isn't flat, but goes round some atoms.", "The cut breaks only hydrogen bonds, 2.8 H···O (1.84 Å) per nm², for the two new faces together.", "The slab is bare and stoichiometric. A learned potential (PET-OMat) chose its cut and starting positions, from which r²SCAN+rVV10 relaxed it, with its middle held. A reconstruction may have been missed.", "The remaining notes are on the crystal's structure and ground state.", "The gap in r²SCAN+rVV10 is typically 20 to 30% too narrow, by our tests."], "caution": "Some of these results are doubtful; see the notes after them.", "structure": {"cell": {"a": 13.602, "b": 10.466, "c": 8.643, "beta": 106.54}, "sites": [["Cd", "4e", 0, 0.2, 0.25], ["C", "8f", 0.0915, 0.3569, 0.0759], ["C", "8f", 0.1335, 0.4167, 0.9479], ["C", "8f", 0.2283, 0.0688, 0.4085], ["O", "8f", 0.0006, 0.3145, 0.0257], ["O", "8f", 0.1446, 0.3499, 0.2196], ["N", "8f", 0.1002, 0.0487, 0.9246], ["N", "8f", 0.1257, 0.0639, 0.3678], ["N", "8f", 0.1804, 0.1112, 0.9969], ["N", "8f", 0.2137, 0.34, 0.6267], ["N", "8f", 0.2373, 0.4608, 0.0093], ["H", "8f", 0.085, 0.4963, 0.89], ["H", "8f", 0.1314, 0.3448, 0.856], ["H", "8f", 0.1367, 0.3381, 0.5746], ["H", "8f", 0.2501, 0.2612, 0.6845]], "relaxed_in": "r²SCAN+rVV10", "starting_structure": "a measured one from the Crystallography Open Database", "slab": {"atoms": 174, "thickness_A": 24.9, "surface_cell": {"a": 8.58, "b": 8.58, "gamma": 104.8}}}, "values": {"surface_energy_J_per_m2": 0.22, "cleavage_energy_meV_per_A2": 27.4, "ionisation_energy_eV": 5.78, "electron_affinity_eV": 1.18, "ionisation_energy_hse06_eV": 6.35, "electron_affinity_hse06_eV": 0.63, "gap_at_face_eV": 4.41, "empty_surface_states_below_conduction_bottom_eV": 0.19, "tensile_surface_stress_averaged_over_directions_N_per_m": 0.1, "outer_atoms_move_out_from_slab_middle_A": {"H": 0.11}}, "ground_state": {"method": "r²SCAN+rVV10", "program": "dft", "energy_above_hull_meV_per_atom": 219, "magnetic_order": "none"}, "notes_on_the_results": {"notes": ["The lowest of the face's empty states lies only 1.37 eV under the vacuum level, and so may reach well outside the face."]}, "run_times": {"this_property": ["The learned potential PET-OMat, first guess at the structure, which DFT may not use (58 atoms): 22 s on 4 vCPUs (AMD EPYC).", "The learned potential PET-OMat, screening and relaxations of candidate slabs, 4 runs: from 4.9 min (at most 128 atoms, 1 face) to 22 min (at most 200 atoms, 7 faces) on 16 vCPUs, summing to 46 min.", "r²SCAN+rVV10 relaxation in a fixed cell, 7 runs (4 k-points, cell with vacuum): from 33 s (116 atoms, 12 steps) to 4.5 min (174 atoms, 15 steps) on 16 vCPUs, summing to 15 min.", "r²SCAN+rVV10 relaxation in a fixed cell (174 atoms, 4 k-points, cell with vacuum, 13 steps): 10 s on one H100 GPU.", "r²SCAN+rVV10 single point, 12 runs: from 7 s (58 atoms, 24 k-points) to 81 s (174 atoms, 9 k-points, cell with vacuum) on 16 vCPUs, summing to 8.6 min.", "r²SCAN+rVV10 single point (58 atoms, 3×3×3 k-mesh): 10 s on 4 vCPUs (AMD EPYC 9R05).", "r²SCAN+rVV10 single point (174 atoms, 9 k-points, cell with vacuum): 5 s on one H100 GPU.", "r²SCAN+rVV10 single point with band energies, 5 runs: from 6 s (58 atoms, 9 k-points, bands at 1 k-point) to 4.4 min (174 atoms, 6 k-points, bands at 17 k-points, cell with vacuum) on 16 vCPUs (Intel Xeon), summing to 12 min.", "r²SCAN+rVV10 single point with band energies (58 atoms, 12 k-points, bands at 1 k-point): 15 s on 4 vCPUs (Intel Xeon 6975P-C).", "HSE06 single point with band energies (58 atoms, 9 k-points, bands at 4 k-points): 31 s on 16 vCPUs (AMD EPYC).", "HSE06 single point, 3 runs (116 atoms, 4 k-points, cell with vacuum): 98 s to 3.6 min each on 16 vCPUs (Intel Xeon), summing to 7.8 min.", "Together these used 24 vCPU-hours and 15 s of an H100.", "These runs were for 4 cuts of its faces together."]}}